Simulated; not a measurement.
{"formula": "YTiSi", "space_group": "Pnma", "property": "magnetic ground state among collinear orders", "method": {"name": "r²SCAN", "program": "dft", "known_error": "On metals with no moment on V to Ni or in an f shell in our tests, it told rightly whether a magnet has a net moment or is an antiferromagnet in 4 of 7, gave moments to 7 of 18 that have no magnetic order, and made weak magnets' moments several times too large. Its competing phases and elements may have used any of our builds. Put on one zero, their energies agreed within 0.13 meV per atom in nine of ten, but about one magnetic run in fifty ended in another state."}, "notes": ["The moments are spins alone, and a site's is that within a sphere whose radius is about 0.4 of its atom's shortest bond.", "r²SCAN can give a metal moments that are too large, or that the real one lacks, and can choose the wrong order."], "caution": "Some of these results are doubtful; see the notes after them.", "structure": {"cell": {"a": 7.217, "b": 3.976, "c": 8.635}, "sites": [["Y", "4c", 0.0404, 0.25, 0.1686], ["Ti", "4c", 0.1249, 0.25, 0.551], ["Si", "4c", 0.2652, 0.25, 0.8629]], "relaxed_in": "r²SCAN", "starting_structure": "a calculated one from the Open Quantum Materials Database"}, "values": {"magnetic_order": "ferromagnetic", "kind_of_order_is_decided_in_this_method": true, "net_moment_μB_per_formula_unit": 1.88, "magnetisation_T": 0.35, "site_moments_μB": {"Y": 0.18, "Ti": 1.02, "Si": -0.06}, "spin_polarisation_at_fermi_level_percent": -3, "list_of_orders": [{"order": "parallel spins", "energy_meV_per_magnetic_atom": 0}, {"order": "spins opposed in none of the Ti–Ti pairs at 2.82 Å, half at 4.98 Å and half at 6.33 Å", "energy_meV_per_magnetic_atom": 43}, {"order": "spins opposed in none of the Ti–Ti pairs at 2.82 Å, all at 4.98 Å and all at 6.33 Å (0.8 μB on Ti)", "energy_meV_per_magnetic_atom": 46}, {"order": "spins opposed in half of the Ti–Ti pairs at 2.82 Å, none at 4.98 Å and none at 6.33 Å (0.8 μB on Ti)", "energy_meV_per_magnetic_atom": 107}, {"order": "spins opposed in all of the Ti–Ti pairs at 2.82 Å, all at 4.98 Å and all at 6.33 Å (0.8 μB on Ti)", "energy_meV_per_magnetic_atom": 122}]}, "ground_state": {"method": "r²SCAN", "program": "dft", "energy_above_hull_meV_per_atom": 50}, "notes_on_the_results": {"notes": ["By their coarse meshes of k-points, the list's energies can be several meV off.", "The polarisation is averaged over about 0.1 eV, and is negative since it favours the minority spin.", "The crystal lies 50 meV per atom above another structure of this formula, one from the Materials Project in space group P4/nmm.", "This is the lowest state found from 13 collinear starts. The list's distances and energies, per Ti, are from rougher runs with fewer k-points, on the structure relaxed from parallel spins. With the two compared states relaxed and with the full k-points, the best other state lies 37 meV per Ti higher. The list leaves out further states, from +107 up."]}}